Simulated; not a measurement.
{"formula": "C5H8Cu2N4", "space_group": "Pna2_1", "property": "refractive index and optical absorption", "method": {"name": "r²SCAN+rVV10 by independent particles, moved to HSE06's gap, without excitons, local fields, phonons or spin–orbit coupling", "program": "dft", "known_error": "In our tests on 54 crystals with direct gaps over 1.2 eV, it missed the refractive index measured below the gap by 3% on average, while Abbe numbers were about a quarter too high, and absorption near the edge was often only half the measured."}, "notes": ["The onsets share the error of HSE06's gap. In our tests on 80 compounds of Cu or Ag, HSE06 missed the measured gap by 0.35 eV on average, and was usually too narrow.", "Coordinates of k are in the reciprocal axes of the conventional cell.", "The remaining notes are on the crystal's structure and ground state.", "The gap in r²SCAN+rVV10 is typically 20 to 30% too narrow, by our tests."], "caution": "The crystal's structure or ground state is in some doubt; see the notes after the results.", "values": {"refractive_index_at_long_wavelengths": 1.81, "electronic_permittivity": 3.29, "refractive_index_at_589_nm": 1.87, "refractive_index_at_589_nm_by_polarisation": {"along a": 1.89, "along b": 1.81, "along c": 1.9}, "birefringence_at_long_wavelengths": 0.087, "birefringence_at_589_nm": 0.093, "abbe_number": 20, "onset_of_direct_absorption_at_1_per_μm_eV": 3.97, "onset_above_band_gap_eV": 0.25, "onset_of_direct_absorption_at_10_per_μm_eV": 4.33, "direct_absorption_at_589_nm_per_μm": 0, "efficiency_of_an_ideal_solar_cell_0.5_μm_thick_by_direct_absorption_percent": 0.1}, "structure": {"cell": {"a": 13.246, "b": 7.138, "c": 8.175}, "sites": [["Cu", "4a", 0.0589, 0.1521, 0], ["Cu", "4a", 0.0731, 0.6446, 0.3868], ["C", "4a", 0.0095, 0.4294, 0.0723], ["C", "4a", 0.0176, 0.9125, 0.3065], ["C", "4a", 0.1676, 0.6976, 0.8579], ["C", "4a", 0.1818, 0.1865, 0.538], ["C", "4a", 0.2119, 0.6681, 0.4284], ["N", "4a", 0.037, 1.004, 0.1917], ["N", "4a", 0.0393, 0.5104, 0.1873], ["N", "4a", 0.202, 0.1737, 0.9602], ["N", "4a", 0.2106, 0.7432, 0.0211], ["H", "4a", 0.0899, 0.746, 0.853], ["H", "4a", 0.1387, 0.253, 0.4405], ["H", "4a", 0.1539, 0.2304, 0.6568], ["H", "4a", 0.1704, 0.5464, 0.8416], ["H", "4a", 0.177, 0.0349, 0.5261], ["H", "4a", 0.1672, 0.6801, 0.11], ["H", "4a", 0.2129, 0.7674, 0.7652], ["H", "4a", 0.2041, 0.8852, 0.0389]], "relaxed_in": "r²SCAN+rVV10", "starting_structure": "a measured one from the Crystallography Open Database"}, "ground_state": {"method": "r²SCAN+rVV10", "program": "dft", "energy_above_hull_meV_per_atom": 208, "magnetic_order": "none"}, "notes_on_the_results": {"notes": ["Every transition is moved up by 1.32 eV, which makes the least direct gap 3.89 eV, as in HSE06. The band gap in HSE06 is 3.72 eV, and without phonons nothing is absorbed between the two.", "The transition across r²SCAN+rVV10's least direct gap, at a point near k = (0, 0, 0.1), is weak: its Kane energy 2|p|²/m is 0.12 eV, as a mean over polarisations (0.00 along a, 0.35 along b and 0.00 along c). The first transition at that point whose mean Kane energy is 1 eV or more lies 0.70 eV higher.", "Some polarisation reaches 1 per μm at 3.90 eV, and at 4.11 eV all of them do, a spread of 0.21 eV. By axis, it is first reached at 4.03 eV along a, 3.90 eV along b and 4.11 eV along c.", "Up to 11 eV, the mean ε₂, smoothed by 0.1 eV, has a peak of 3.2 at 6.1 eV.", "The remaining notes are on the crystal's structure and ground state.", "Its volume ends 6% smaller than in the measured structure from which it began."]}, "run_times": {"this_property": ["HSE06 single point with band energies (76 atoms, 18 k-points, bands at 8 k-points): 82 s on 32 vCPUs (AMD EPYC).", "r²SCAN+rVV10 single point with independent-particle optics (76 atoms, 24 k-points, 357 bands, k·p interpolation between the k-points): 68 s on 16 vCPUs (AMD EPYC).", "r²SCAN+rVV10 single point with independent-particle optics (76 atoms, 24 k-points, 1 k-point for the optics, 107 empty bands): 75 s on 16 vCPUs (AMD EPYC).", "Together these used 82 vCPU-minutes."]}}